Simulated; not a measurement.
{"formula": "EuAl2Si2", "space_group": "P-3m1", "property": "magnetic moments under pressure", "method": {"name": "r²SCAN, from cells of slightly less and more volume with the shape and atoms relaxed, at 0 K", "program": "dft", "known_error": "In our tests of r²SCAN on three strongly magnetic metals, the net moment's fall with pressure was within 12% of the measured one in two of them, but three times too small in YFe₂, and in 29 crystals whose d ln m/d ln V was 1 or more, another meta-GGA found no magnetic order in half, and typically differed by a factor of two in the rest."}, "notes": ["The remaining notes are on the crystal's structure and ground state.", "r²SCAN puts Eu's filled 4f levels too high, which narrows the gap of a compound of divalent Eu or closes it, and its volume can be 5% too small.", "r²SCAN can choose the wrong magnetic order in a metal."], "caution": "The crystal's structure or ground state is in some doubt; see the notes after the results.", "values": {"log_moment_slope_with_log_volume": 0.02, "hydrostatic_bulk_modulus_GPa": 64.5}, "structure": {"cell": {"a": 4.178, "c": 7.094}, "sites": [["Eu", "1a", 0, 0, 0], ["Al", "2d", "1/3", "2/3", 0.3693], ["Si", "2d", "1/3", "2/3", 0.7317]], "relaxed_in": "r²SCAN", "starting_structure": "a measured one from the Crystallography Open Database"}, "ground_state": {"method": "r²SCAN", "program": "dft", "energy_above_hull_meV_per_atom": 0, "magnetic_order": "ferromagnetic", "kind_of_order_is_decided_in_this_method": false}, "notes_on_the_results": {"notes": ["With 2% less and more volume (steps of 0.02 in ln V), and the shape and atoms relaxed, in the same magnetic order, the pressure changes by +1.34 and −1.24 GPa, which is a bulk modulus of 64.5 GPa. Each 1% of volume changes a by 0.28% and c by 0.45%.", "The integral of the spin density's size, which is 1.43 μB per atom, changes by −0.03% when squeezed and by +0.04% when stretched, so d ln m/d ln V is 0.02. The net moment changes by −0.006 and +0.007 μB per formula unit.", "The remaining notes are on the crystal's structure and ground state.", "Learned potentials relaxed some other structures of this formula and put them higher, and DFT didn't calculate them, so one may still be lower.", "The magnetic order is undecided, since the lowest states are too close to rank with confidence."]}, "run_times": {"this_property": ["r²SCAN relaxation in a fixed cell, 5 runs (5 atoms, 972 k-points, spin-polarised): from 8 s (2 steps) to 17 s (3 steps) on 16 vCPUs (AMD EPYC), summing to 57 s."]}}